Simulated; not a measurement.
{"formula": "CaZrNi10", "space_group": "Pmmm", "property": "electric field gradients and quadrupole couplings", "method": {"name": "r²SCAN", "program": "our DFT code", "known_error": "In our tests on 74 crystals, none a known magnet or with a U, 83 quadrupole couplings lay typically 10% from the measured ones, but small ones can be far off, and in four salts with nearly degenerate d orbitals Fe's Mössbauer splittings were mostly 1.6 to 3 times too large."}, "notes": ["The gradients are for atoms at rest. Vzz is the tensor's principal value of largest size. A coupling is the size of eQVzz/h, for the isotope's tabulated quadrupole moment Q (Stone, IAEA, INDC(NDS)-0833, 2021). A site's number counts its element's sites in the structure's order.", "The gradients are those of the magnetic state, whose order, uneven filling of the orbitals or slight distortion can give a site a gradient or an asymmetry that the structure's symmetry forbids. Where it makes a site's atoms differ, the largest is given. An NQR line leaves out the hyperfine field of that order, which would split it.", "The remaining notes are on the crystal's structure and ground state.", "r²SCAN can give a metal moments that are too large, or that the real one lacks, and can choose the wrong order."], "caution": "Some of these results are doubtful; see the notes after them.", "structure": {"cell": {"a": 3.905, "b": 4.788, "c": 8.294}, "sites": [["Ca", "1a", 0, 0, 0], ["Zr", "1g", 0, 0.5, 0.5], ["Ni", "1d", 0.5, 0, 0.5], ["Ni", "1f", 0.5, 0.5, 0], ["Ni", "2q", 0, 0, 0.3403], ["Ni", "2r", 0, 0.5, 0.1763], ["Ni", "4v", 0.5, 0.2553, 0.2584]], "relaxed_in": "r²SCAN", "starting_structure": "a calculated one from the Alexandria database"}, "values": {"sites": {"Ca": {"Vzz_1e21_V_per_m2": 2.52, "asymmetry": 0.0, "Vzz_axis": "along a", "isotope": "43Ca", "quadrupole_coupling_size_MHz": 2.49, "highest_NQR_line_MHz": 0.533}, "Zr": {"Vzz_1e21_V_per_m2": 9.16, "asymmetry": 0.12, "isotope": "91Zr", "quadrupole_coupling_size_MHz": 39.0, "highest_NQR_line_MHz": 11.7}, "Ni1": {"Vzz_1e21_V_per_m2": 1.24, "asymmetry": 0.98, "isotope": "61Ni", "quadrupole_coupling_size_MHz": 4.85, "highest_NQR_line_MHz": 2.78}, "Ni2": {"Vzz_1e21_V_per_m2": -1.04, "asymmetry": 0.39, "isotope": "61Ni", "quadrupole_coupling_size_MHz": 4.07, "highest_NQR_line_MHz": 2.09}, "Ni3": {"Vzz_1e21_V_per_m2": 1.06, "asymmetry": 0.95, "isotope": "61Ni", "quadrupole_coupling_size_MHz": 4.16, "highest_NQR_line_MHz": 2.37}, "Ni4": {"Vzz_1e21_V_per_m2": -0.82, "asymmetry": 0.24, "isotope": "61Ni", "quadrupole_coupling_size_MHz": 3.23, "highest_NQR_line_MHz": 1.63}, "Ni5": {"Vzz_1e21_V_per_m2": -1.19, "asymmetry": 0.94, "isotope": "61Ni", "quadrupole_coupling_size_MHz": 4.65, "highest_NQR_line_MHz": 2.64}}}, "ground_state": {"method": "r²SCAN", "program": "our DFT code", "energy_above_hull_meV_per_atom": 15, "magnetic_order": "ferromagnetic"}, "notes_on_the_results": {"notes": ["The gradient at Ni1, Ni2, Ni3, Ni4 and Ni5 is less sure than the known error says. In our repeats of gradients over 0.3 × 10²¹ V/m² that passed our other checks, our DFT code's and VASP's sizes differed by over a quarter at 17 of 48 sites of Ni and 12 of 44 of Ir, against 4% of all others.", "At Zr, Ni1, Ni2, Ni3, Ni4 and Ni5, a coarser mesh of k-points may change the gradient by up to a quarter, or by 0.04 × 10²¹ V/m² where it is small.", "Where the asymmetry is near 1, Vzz's sign and axis say little."]}, "run_times": {"this_property": ["Our DFT code, r²SCAN single point with electric field gradients, 2 runs (12 atoms, spin-polarised): 60 s (576 k-points) and 1.8 min (1,200 k-points) on 16 vCPUs (AMD EPYC)."]}}